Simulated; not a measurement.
{"formula": "Mg4As2O", "space_group": "I4/mmm", "property": "large polarons", "method": {"name": "r²SCAN, by Fröhlich's model and Feynman's solution of it, from the band masses, the Born charges and the vibrations at Γ", "program": "dft", "known_error": "In our tests on six simple semiconductors and halides, the electrons' coupling lay within 20% of the value that follows from measurements in five (listed by Devreese, arXiv:cond-mat/0004497) and was half of it in CuCl (whose measured phonon we took from memory), and holes, edges of d or f bands and compounds of Pb, Bi or Po weren't tested."}, "notes": ["Spin–orbit coupling is left out. Where an edge is made of the levels of As, other than s levels, it can change that carrier's mass severalfold, and the other values change with the mass.", "Masses are in electron masses, at the polar phonons' energy from each band edge, and α is the Fröhlich coupling. The model leaves out short-range forces, which can trap a carrier whatever its α.", "Here k is in the reciprocal vectors of the cell that is given.", "The remaining notes are on the crystal's structure and ground state.", "The gap in r²SCAN is typically 20 to 30% too narrow, by our tests."], "caution": "Some of these results are doubtful; see the notes after them.", "values": {"electron_frohlich_coupling": 0.937, "electron_polaron_binding_meV": 39, "electron_polaron_mass_m_e": 0.35, "hole_frohlich_coupling": null, "hole_polaron_binding_meV": null, "hole_polaron_mass_m_e": null, "mean_longitudinal_polar_phonon_meV": 41}, "structure": {"cell": {"a": 4.089, "c": 13.769}, "sites": [["Mg", "4c", 0, 0.5, 0], ["Mg", "4e", 0, 0, 0.168], ["As", "4e", 0, 0, 0.3602], ["O", "2a", 0, 0, 0]], "relaxed_in": "r²SCAN", "starting_structure": "a guess, made by putting other elements into another crystal's structure, and relaxing or resizing it with learned potentials"}, "ground_state": {"method": "r²SCAN", "program": "dft", "energy_above_hull_meV_per_atom": 88, "magnetic_order": "none"}, "notes_on_the_results": {"notes": ["ε∞ is 7.84 and ε₀ is 27.5, and 1/ε∞ − 1/ε₀, as a mean over directions, is 0.0909. The longitudinal polar modes that screen most lie between 26 and 69 meV.", "Electrons, at the zone-boundary point k = (0.5, 0.5, 0): the conductivity mass is 0.30, and α uses ⟨√m⟩² = 0.31. Summed over the polar modes, α is 0.94, and with a mean phonon of 41 meV the length √(ħ/2mω) is 17.3 Å. The polaron is bound by 39.0 meV, and its mass is 0.35. Another valley at the zone-boundary point k = (0, 0, 1), 0.14 eV further from the gap, is left out.", "Holes, at a point near k = (0.37, 0, 1): the conductivity mass is 0.40, and α uses ⟨√m⟩² = 0.55. Summed over the polar modes, α is 1.23, and with a mean phonon of 41 meV the length √(ħ/2mω) is 12.9 Å. The polaron is bound by 52.0 meV, and its mass is 0.55. With the band's anisotropy, the coupling is taken to add to the polaron's mass as α = 1.75 would in a round band. By direction and band, the masses run from about 0.16 to 1.4 or more, so one mass stands for them only roughly. None of these numbers for the holes counts as a value, since in r²SCAN another valley at a point near k = (0.11, 0.11, 0), or a flat stretch of the band, lies within 0.05 eV of their edge, and the model leaves that out."]}, "run_times": {"this_property": ["r²SCAN DFPT Γ-point phonons, permittivity and Born charges with their ground state (7 atoms, 147 k-points, 588-point k-mesh for the density and further k-points of its own for the field's response): 41 s on 16 vCPUs (Intel Xeon).", "r²SCAN single point with band energies, 6 runs (7 atoms, 72 k-points): from 6 s (bands at 3 k-points) to 11 s (bands at 26 k-points) on 4 vCPUs (Intel Xeon), summing to 45 s.", "Together these used 14 vCPU-minutes."]}}